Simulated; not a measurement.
{"series": "SiCl4* → SiCl3* + Cl* on Mo₃Si(110)", "what_changes": "the layer that covers the face", "about": "These values are gathered from the members' own records, and the series may have further members that aren't given here. A pair of members is compared in the methods that have both. The methods disagree on it if two put it in opposite orders, each by more than any stated margin, and it's otherwise too close to tell if one is within that margin. Signs are counted likewise. A percentage is null where the mean size is within the margin. Agreement between methods doesn't show that they're right.", "quantities": [{"quantity": "the top above the free molecule, in eV", "methods_and_checks": ["Plane-wave PAW DFT. rev-vdW-DF2 made the structures and vibrations, from starts that learned potentials proposed, and r²SCAN+rVV10, optB88-vdW and RPBE are single points on those structures. optB88-vdW is close kin to rev-vdW-DF2, so their agreement shows little. RPBE has no dispersion, so it binds large fragments too weakly, to the slab and to each other. A star marks what is adsorbed. Energies are electronic, with no zero-point energy unless they say so. PET-MAD ran with D3 dispersion. A covered cell keeps its whole layer, and no barrier to getting through that is counted. Against 15 barriers of small molecules on Ru, Rh, Ir and NiAl, derived from measurements (three are those of functionals that match molecular beams, one of them RPBE), the mean absolute error was 0.41 eV (46% of the mean size) in rev-vdW-DF2, 0.50 (55%) in r²SCAN+rVV10, 0.35 (39%) in optB88-vdW and 0.16 (18%) in RPBE. On average rev-vdW-DF2 put the 7 from the gas 0.56 eV (77%) too low, the 5 splittings on the surface 0.29 eV (31%) too low and the 3 recombinations 0.28 eV (22%) too high. In rev-vdW-DF2, 29 differences between them of over 0.2 eV (0.87 on average) were 58% off, and 86% had the right sign. So rev-vdW-DF2 missed our pass mark (0.2 eV and 25%, with differences under 50% off and 85% right in sign). RPBE met it. Trends between faces are barely tested. No measured case had a halogen, a precursor or a large ligand, or was on Mo or a silicide. That check is of clean faces. Among spectators only two values were checked, water's binding among O on Ru and CO's barrier to burning among O on Rh (with 0.44 of a layer, against the measured 0.5), and the mean absolute error was 0.18 eV (20% of the mean size) in rev-vdW-DF2, 0.33 (37%) in r²SCAN+rVV10, 0.18 (21%) in optB88-vdW and 0.27 (30%) in RPBE. These are too few for a pass."], "members": [{"member": "none", "note": "The reactants are still whole on both sides of this saddle, so it only changes how they're bound.", "rev-vdW-DF2": -0.17, "r²SCAN+rVV10": -0.12, "optB88-vdW": -0.21, "RPBE": 0.92}, {"member": "CO*, 4 in the cell, or 3.0 a nm²", "note": "The reactants are still whole on both sides of this saddle, so it only changes how they're bound. Its own record lists doubts.", "rev-vdW-DF2": -0.14, "r²SCAN+rVV10": -0.07, "optB88-vdW": -0.19, "RPBE": 1.0}, {"member": "N(CH3)2*, 5 in the cell, or 3.7 a nm²", "note": "The reactants are still whole on both sides of this saddle, so it only changes how they're bound. Its own record lists doubts.", "rev-vdW-DF2": 0.85, "r²SCAN+rVV10": 0.83, "optB88-vdW": 0.68, "RPBE": 2.76}, {"member": "Cl*, 6 in the cell, or 4.4 a nm²", "note": "The reactants are still whole on both sides of this saddle, so it only changes how they're bound. Its own record lists doubts.", "rev-vdW-DF2": -0.27, "r²SCAN+rVV10": -0.27, "optB88-vdW": -0.36, "RPBE": 1.09}, {"member": "I*, 8 in the cell, or 5.9 a nm²", "note": "The reactants are still whole on both sides of this saddle, so it only changes how they're bound. Its own record lists doubts. ", "rev-vdW-DF2": 2.29, "r²SCAN+rVV10": 2.56, "optB88-vdW": 2.27, "RPBE": 4.23}, {"member": "Si*, 8 in the cell, or 5.9 a nm²", "rev-vdW-DF2": 0.68, "r²SCAN+rVV10": 0.79, "optB88-vdW": 0.58, "RPBE": 1.65}, {"member": "Cl*, 10 in the cell, or 7.4 a nm²", "note": "Its own record lists doubts. ", "rev-vdW-DF2": 1.39, "r²SCAN+rVV10": 1.54, "optB88-vdW": 1.33, "RPBE": 3.06}, {"member": "O*, 12 in the cell, or 8.9 a nm²", "note": "Its own record lists doubts. ", "rev-vdW-DF2": 0.79, "r²SCAN+rVV10": 0.8, "optB88-vdW": 0.69, "RPBE": 1.93}, {"member": "Si*, 12 in the cell, or 8.9 a nm²", "rev-vdW-DF2": 0.61, "r²SCAN+rVV10": 0.73, "optB88-vdW": 0.51, "RPBE": 1.69}, {"member": "N*, 16 in the cell, or 11.8 a nm²", "note": "Its own record lists doubts.", "rev-vdW-DF2": -0.11, "r²SCAN+rVV10": -0.17, "optB88-vdW": -0.21, "RPBE": 0.97}, {"member": "F*, 20 in the cell, or 14.8 a nm²", "note": "In DFT a rough band between a minimum of the reactants and one of the products showed no saddle above both, so the top is the highest minimum on it. Its own record lists doubts. ", "rev-vdW-DF2": 1.86, "r²SCAN+rVV10": 1.68, "optB88-vdW": 1.66, "RPBE": 3.72}], "agreement": {"margin": 0.05, "all methods but RPBE": {"on_each_member's_sign": {"agree": 11, "disagree": 0}, "on_each_pair's_order": {"agree": 49, "disagree": 0, "too_close_to_tell": 6}}, "all methods": {"on_each_member's_sign": {"agree": 7, "disagree": 4}, "on_each_pair's_order": {"agree": 45, "disagree": 3, "too_close_to_tell": 7}}, "r²SCAN+rVV10 against rev-vdW-DF2": {"on_each_member's_sign": {"agree": 11, "disagree": 0}, "on_each_pair's_order": {"agree": 49, "disagree": 0, "too_close_to_tell": 6}, "mean_difference": 0.0473, "mean_absolute_difference_as_percent_of_the_mean_size": 11.4, "mean_absolute_difference_in_changes_between_members_as_percent_of_their_mean_size": 13.7}, "optB88-vdW against rev-vdW-DF2": {"on_each_member's_sign": {"agree": 11, "disagree": 0}, "on_each_pair's_order": {"agree": 51, "disagree": 0, "too_close_to_tell": 4}, "mean_difference": -0.0936, "mean_absolute_difference_as_percent_of_the_mean_size": 11.2, "mean_absolute_difference_in_changes_between_members_as_percent_of_their_mean_size": 6.0}, "RPBE against rev-vdW-DF2": {"on_each_member's_sign": {"agree": 7, "disagree": 4}, "on_each_pair's_order": {"agree": 48, "disagree": 3, "too_close_to_tell": 4}, "mean_difference": 1.39, "mean_absolute_difference_as_percent_of_the_mean_size": 166.4, "mean_absolute_difference_in_changes_between_members_as_percent_of_their_mean_size": 43.1}}}]}